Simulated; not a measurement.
{"formula": "PaAsSe", "space_group": "I4/mmm", "property": "altermagnetism and spin splitting", "method": {"name": "r²SCAN", "program": "dft", "known_error": "Its classing of a given order agreed with a second analysis for all 137 antiferromagnets in our tests, so it is as sure as the calculated order and structure."}, "notes": ["In the calculated order, spins are opposed in half of the Pa–Pa pairs at 4.05 Å and in all at 4.27 Å. The real crystal's pattern can be another.", "The values leave out spin–orbit coupling.", "The remaining notes are on the crystal's structure and ground state.", "Few compounds of Pa have been made, so a missing competing phase is likelier than usual.", "A partly filled 5f shell has several states in r²SCAN, and a calculation can end in one that is up to 0.1 eV per atom above the lowest, with another gap and another ranking of the magnetic orders. In our tests, r²SCAN's volumes for metals with moments on uranium, plutonium or americium ran from 6% too small to 15% too large.", "DFT can miss strong correlation in the 5f bands of protactinium, so the real states at the Fermi level may be quite different.", "r²SCAN can give a metal moments that are too large, or that the real one lacks, and can choose the wrong order."], "caution": "The crystal's structure or ground state is in some doubt; see the notes after the results.", "values": {"is_altermagnet": false, "largest_spin_moment_within_a_sphere_μB": 0.77}, "structure": {"cell": {"a": 4.052, "c": 16.512}, "sites": [["Pa", "4e", 0, 0, 0.1294], ["As", "4c", 0, 0.5, 0], ["Se", "4e", 0, 0, 0.3144]], "relaxed_in": "r²SCAN", "starting_structure": "a calculated one from the Open Quantum Materials Database"}, "ground_state": {"method": "r²SCAN", "program": "dft", "energy_above_hull_meV_per_atom": 33, "magnetic_order": "antiferromagnetic"}, "notes_on_the_results": {"notes": ["It isn't an altermagnet, since a translation takes one spin's atoms to the other's, which makes the two spins' bands the same at every k-point. None of the orders that were searched is one.", "The remaining notes are on the crystal's structure and ground state.", "The moments on protactinium are the spins alone, without the orbital moment, which opposes the spin and is usually as large or larger. The real moments on protactinium, and their order, may be quite different, and in many such metals they vanish.", "In its magnetic order, a distortion strains the crystal by up to 0.9%, which is averaged out in the structure that is given.", "Spin–orbit coupling takes the ground state's density of states at the Fermi level from 0.46 to 0.76 per eV per atom. So large a change may come from a sharp peak, and is then unreliable."]}}